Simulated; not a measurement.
{"formula": "CsB5O8", "space_group": "Pnma", "property": "band gap", "method": {"name": "HSE06, without phonons or spin–orbit coupling, but for the values that name the coupling", "program": "dft"}, "notes": ["Coordinates of k are in the reciprocal axes of the conventional cell.", "The remaining notes are on the crystal's structure and ground state.", "A real form can lie above another if it is made at high pressure or temperature. DFT can also misrank two forms, as r²SCAN puts rutile above anatase, and hcp Co above bcc."], "values": {"band_gap_eV": 7.9, "gap_type": "direct", "valence_top_at": "Γ", "conduction_bottom_at": "Γ", "least_direct_gap_eV": 7.9, "band_gap_with_spin_orbit_eV": 7.9}, "structure": {"cell": {"a": 7.957, "b": 9.616, "c": 8.368}, "sites": [["Cs", "4c", 0.0445, 0.25, 0.2113], ["B", "4c", 0.4125, 0.25, 0.8846], ["B", "8d", 0.229, 0.1373, 0.6511], ["B", "8d", 0.2485, 0.529, 0.4157], ["O", "4c", 0.0988, 0.25, 0.6171], ["O", "4c", 0.3488, 0.25, 0.7154], ["O", "8d", 0.1402, 0.6272, 0.4702], ["O", "8d", 0.1824, 0.0364, 0.7657], ["O", "8d", 0.206, 0.5836, 0.0048]], "relaxed_in": "r²SCAN", "starting_structure": "a calculated one from the Materials Project"}, "ground_state": {"method": "r²SCAN", "program": "dft", "energy_above_hull_meV_per_atom": 6, "band_gap_eV": 6.76, "magnetic_order": "none"}, "notes_on_the_results": {"notes": ["The valence bands are as high at a point near k = (0, 0.17, 0), to within 0.01 eV.", "Spin–orbit coupling doesn't change the gap in r²SCAN on this structure, and so is taken not to change HSE06's.", "The remaining notes are on the crystal's structure and ground state.", "The crystal lies 6 meV per atom above another structure of this formula, one from the Materials Project in space group Pbca."], "on_the_method": {"known_error": "In our tests on 19 crystals other than halides to which it gave over 6 eV, HSE06 missed the measured gap, mostly an edge of absorption, by 0.65 eV on average, and was usually too narrow."}}, "run_times": {"this_property": ["HSE06 single point with band energies (56 atoms, 8 k-points, bands at 5 k-points): 30 s on 16 vCPUs (AMD EPYC).", "r²SCAN+SOC single point with band energies (56 atoms, 3×3×3 k-mesh, with a search for the band edges over many further k-points): 33 s on 16 vCPUs (AMD EPYC).", "Together these used 17 vCPU-minutes.", "Of these, the runs added for a study of the band edges with spin–orbit coupling (methods run: r²SCAN+SOC) used 8.8 vCPU-minutes.", "A calculation may also rest on runs that weren't added for it."]}}